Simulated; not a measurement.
{"formula": "Rb2PtBr4", "space_group": "I4/mmm", "property": "band gap", "method": {"name": "HSE06, without phonons or spin–orbit coupling, but for the values that name the coupling", "program": "dft", "known_error": "In our tests on nine compounds of Pd, Pt or Ir without moments, none an oxide, fluoride or chloride, HSE06 missed the measured gap by 0.3 eV on average, either way."}, "notes": ["The change that spin–orbit coupling makes to the gap is from HSE06 made self-consistent with it.", "Coordinates of k are in the reciprocal axes of the conventional cell."], "structure": {"cell": {"a": 7.441, "c": 9.056}, "sites": [["Rb", "4d", 0, 0.5, 0.25], ["Pt", "2a", 0, 0, 0], ["Br", "8h", 0.233, 0.233, 0]], "relaxed_in": "r²SCAN+rVV10", "starting_structure": "a calculated one from the Alexandria database"}, "values": {"band_gap_eV": 3.04, "gap_type": "indirect, but nearly direct", "valence_top_at": "zone-boundary point k = (0.5, 0.5, 0)", "conduction_bottom_at": "zone-boundary point k = (0.5, 0.5, 0.5)", "least_direct_gap_eV": 3.06, "least_direct_gap_at": "zone-boundary point k = (0.5, 0.5, 0)", "band_gap_with_spin_orbit_eV": 2.83, "least_direct_gap_with_spin_orbit_eV": 2.85}, "ground_state": {"method": "r²SCAN+rVV10", "program": "dft", "energy_above_hull_meV_per_atom": 48, "band_gap_eV": 1.94, "band_gap_with_spin_orbit_eV": 1.7, "magnetic_order": "none"}, "run_times": {"this_property": ["HSE06 single point with band energies, 2 runs (7 atoms): 3 s (16 k-points, bands at 1 k-point) and 7 s (45 k-points, bands at 4 k-points) on 16 vCPUs (AMD EPYC).", "HSE06+SOC single point with band energies (7 atoms, 16 k-points, bands at 1 k-point): 16 s on 16 vCPUs (AMD EPYC).", "Together these used 6.9 vCPU-minutes."]}}